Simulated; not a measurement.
{"formula": "SrAuAl6", "space_group": "P4/mmm", "property": "electron–phonon coupling and superconductivity", "method": {"name": "Harmonic phonons and their coupling to the electrons by linear response in r²SCAN, without spin–orbit coupling, and then the isotropic Eliashberg equations, with an assumed μ* of 0.13, the conventional value (arXiv:cond-mat/9604124), which we take at the phonons' root mean square energy", "program": "dft", "known_error": "In our tests on 39 superconductors it gave 0.3 to 5.5 times the measured transition temperature, and typically 1.3 times, on 20 its λ was typically 1.5 times the value inferred from experiment, and a few metals that hardly superconduct, or don't, got transitions of up to 12 K."}, "notes": ["The mesh of phonons stands for a supercell 12 Å wide. The electrons' smearing of 0.4 eV, with which the phonons were calculated, can hide a weak charge-density wave. For the sums over the Fermi surface, the phonons and their coupling were interpolated onto a much denser mesh.", "Spin–orbit coupling is left out, which may matter with Au.", "A transition temperature of zero means that none was found down to 0.1 K."], "caution": "Some of these results are doubtful; see the notes after them.", "values": {"electron_phonon_coupling_lambda": 0.29, "lambda_by_the_element_that_moves": {"Sr": 0.04, "Au": 0.05, "Al": 0.21}, "three_lowest_branches_share_of_lambda_percent": 21, "most_strongly_coupled_share_of_the_zone_that_gives_half_of_lambda_percent": 35, "superconducting_temperature_K": 0.0, "superconducting_temperature_at_other_mu_star_K": {"0.10": 0, "0.16": 0}, "superconducting_temperature_anisotropic_K": 0.0, "sommerfeld_coefficient_with_phonon_enhancement_mJ_per_K2_per_mol_of_formula_units": 5.7, "states_of_both_spins_at_fermi_level_per_eV_per_atom": 0.23, "plasma_energy_eV": 4.4, "root_mean_square_fermi_speed_1e6_m_per_s": 0.8, "coupling_weighted_logarithmic_mean_phonon_energy_meV": 20, "coupling_weighted_root_mean_square_phonon_energy_meV": 27, "lambda_times_mean_square_phonon_energy_meV2": 220, "phonon_energy_below_which_half_of_lambda_lies_meV": 27, "highest_phonon_energy_meV": 48}, "structure": {"cell": {"a": 4.348, "c": 8.641}, "sites": [["Sr", "1a", 0, 0, 0], ["Au", "1b", 0, 0, 0.5], ["Al", "2h", 0.5, 0.5, 0.1512], ["Al", "4i", 0, 0.5, 0.3302]], "relaxed_in": "r²SCAN", "starting_structure": "a calculated one from the Open Quantum Materials Database"}, "ground_state": {"method": "r²SCAN", "program": "dft", "energy_above_hull_meV_per_atom": 5, "magnetic_order": "none"}, "notes_on_the_results": {"notes": ["The density of states is averaged over much less than 0.1 eV, and a mean over that range differs from it.", "With an eighth of the points on the mesh for the Fermi surface, λ comes out within 1%. The density of states on the mesh for the Fermi surface is 6% above the converged one, so λ is probably about as much too high. The figure that is given for the states at the Fermi level is the converged one, and not the mesh's. There were 2 runs, in which the phonons' mesh, the k-points and the Fermi surface's mesh stood for supercells of the following widths. At 12, 37 and 98 Å, the Fermi surface wasn't well resolved, and λ was 0.29. The run at 12, 37 and 147 Å gave this result. The phonons' own mesh wasn't refined. At q = (0, 0, 0.5), q = (0.5, 0, 0.5) and q = (0.5, 0.5, 0.5) in the reciprocal axes of the cell that is given, where a distortion would double the primitive cell, the phonons are merely interpolated, so an instability there could be missed."]}, "run_times": {"this_property": ["r²SCAN single point, 2 runs (8 atoms): 5 s (64 k-points) and 14 s (512 k-points) on 4 vCPUs (Intel Xeon).", "r²SCAN relaxation (8 atoms, 216 k-points, 2 steps): 18 s on 4 vCPUs (Intel Xeon).", "r²SCAN DFPT electron–phonon coupling with its ground state, Boltzmann resistivity and Eliashberg equations (8 atoms, 216 k-points, 8-point q-mesh, 4,096-point fine k- and q-mesh): 57 min on 16 vCPUs (Intel Xeon).", "r²SCAN DFPT electron–phonon coupling with its ground state, Boltzmann resistivity and Eliashberg equations (8 atoms, 216 k-points, 8-point q-mesh, 13,824-point fine k- and q-mesh): 19 min on 60 vCPUs (Intel Xeon).", "Together these used 34 vCPU-hours."]}}